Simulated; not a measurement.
{"formula": "Rb2BeHfSe4", "space_group": "Fddd", "property": "effective masses", "method": {"name": "r²SCAN+rVV10 without spin–orbit coupling or phonons, as the bare bands' conductivity masses, averaged over each edge's carriers at 300 K", "program": "The DFT code and BoltzTraP2 26.3.1", "known_error": "In our tests against HSE06 with spin–orbit coupling, r²SCAN's mean masses were 8% off for the electrons of 12 semiconductors and 13% off for the holes of nine, which were mostly too light."}, "notes": ["A carrier's mass is the harmonic mean over directions.", "The distance to the next band is the least at one k-point, among the states within 0.1 eV of the edge.", "Coordinates of k are in the reciprocal axes of the conventional cell.", "The remaining notes are on the crystal's structure and ground state.", "The gap in r²SCAN+rVV10 is typically 20 to 30% too narrow, by our tests."], "caution": "Some of these results are doubtful; see the notes after them.", "values": {"electron_mass_mₑ": 1.1, "electron_masses_by_direction_mₑ": {"along a": 0.82, "along b": 1.0, "along c": 2.1}, "electron_density_of_states_mass_mₑ": 1.7, "effective_density_of_conduction_states_at_300_K_per_cm3": 5.8e+19, "conduction_bottom_at": "near k = (0.07, 1, 1)", "distance_to_the_next_conduction_band_eV": 0.0, "hole_mass_mₑ": 1.1, "hole_masses_by_direction_mₑ": {"along a": 0.59, "along b": 0.99, "along c": 7.8}, "hole_density_of_states_mass_mₑ": 1.5, "effective_density_of_valence_states_at_300_K_per_cm3": 4.6e+19, "valence_top_at": "Γ", "distance_to_the_next_valence_band_eV": 0.0}, "structure": {"origin_choice": 2, "cell": {"a": 5.822, "b": 13.837, "c": 24.781}, "sites": [["Rb", "16g", 0.125, 0.125, 0.447], ["Be", "8a", 0.125, 0.125, 0.125], ["Hf", "8b", 0.125, 0.125, 0.625], ["Se", "32h", 0.1005, 0.2775, 0.3214]], "relaxed_in": "r²SCAN+rVV10", "starting_structure": "a calculated one from the Alexandria database"}, "ground_state": {"method": "r²SCAN+rVV10", "program": "dft", "energy_above_hull_meV_per_atom": 64, "magnetic_order": "none"}, "notes_on_the_results": {"notes": ["HSE06 puts the conduction bottom at Γ, so the electrons' masses may differ from these."]}, "run_times": {"this_property": ["r²SCAN+rVV10 single point with band energies, 5 runs (16 atoms, 20 k-points): from 12 s (bands at 37 k-points) to 59 s (bands at 320 k-points) on 16 vCPUs (Intel Xeon), summing to 3.1 min.", "r²SCAN+rVV10 single point with band energies, 2 runs (16 atoms, 20 k-points): 17 s (bands at 4 k-points) and 26 s (bands at 1 k-point) on 4 vCPUs (Intel Xeon).", "BoltzTraP2, band interpolation and Boltzmann transport (16 atoms, 8 bands, 296 irreducible k-points): 24 s on 4 vCPUs (AMD EPYC).", "Together these used 55 vCPU-minutes."]}}